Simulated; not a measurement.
{"formula": "CaLa2Ag9", "space_group": "R-3m", "property": "electric field gradients and quadrupole couplings", "method": {"name": "r²SCAN", "program": "dft", "known_error": "In our tests on 74 crystals, 83 quadrupole couplings of various elements lay typically 10% from the measured ones, and within 25% four times in five, though small ones can be far off."}, "notes": ["The gradients are for atoms at rest. Vzz is the tensor's principal value of largest size. A coupling is the size of eQVzz/h, for the isotope's tabulated quadrupole moment Q (Stone, IAEA, INDC(NDS)-0833, 2021). A site's number counts its element's sites in the structure's order."], "caution": "Some of these results are doubtful; see the notes after them.", "structure": {"cell": {"a": 5.68, "c": 28.145}, "sites": [["Ca", "3a", 0, 0, 0], ["La", "6c", 0, 0, 0.1436], ["Ag", "3b", 0, 0, 0.5], ["Ag", "6c", 0, 0, 0.3327], ["Ag", "18h", 0.1665, 0.8335, 0.2511]], "relaxed_in": "r²SCAN", "starting_structure": "a calculated one from the Alexandria database"}, "values": {"sites": {"Ca": {"Vzz_1e21_V_per_m2": 1.97, "asymmetry": 0.0, "isotope": "43Ca", "quadrupole_coupling_size_MHz": 1.95, "highest_NQR_line_MHz": 0.417}, "La": {"Vzz_1e21_V_per_m2": -4.79, "asymmetry": 0.0, "Vzz_axis": "along c", "isotope": "139La", "quadrupole_coupling_size_MHz": 23.9, "highest_NQR_line_MHz": 5.12}, "Ag1": {"Vzz_1e21_V_per_m2": -7.12, "asymmetry": 0.0}, "Ag2": {"Vzz_1e21_V_per_m2": -6.04, "asymmetry": 0.0}, "Ag3": {"Vzz_1e21_V_per_m2": 8.17, "asymmetry": 0.66}}}, "ground_state": {"method": "r²SCAN", "program": "dft", "energy_above_hull_meV_per_atom": 75, "magnetic_order": "none"}, "notes_on_the_results": {"notes": ["At Ca, Ag1, Ag2 and Ag3, a coarser mesh of k-points may change the gradient by up to a quarter, or by 0.04 × 10²¹ V/m² where it is small."]}, "run_times": {"this_property": ["r²SCAN single point with electric field gradients (12 atoms, 864 k-points): 20 s on 16 vCPUs (Intel Xeon).", "r²SCAN single point with electric field gradients (12 atoms, 392 k-points): 41 s on 4 vCPUs (Intel Xeon).", "Together these used 8.1 vCPU-minutes."]}}